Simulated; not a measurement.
{"step": "CH3C(CH)C(CH3)CHO* + O* → CH3C(C)C(CH3)CHO* + OH*", "face": "Ru(10-15)", "about": "Part of a network of reactions for the thermal atomic layer deposition of Ru on itself. The slab was cut from the crystal at rev-vdW-DF2's lattice (a = 2.711, c = 4.276 Å), and is 7.2 Å thick, with its lowest 50% of atoms held. It has narrow (0001) terraces, between steps of both close-packed sorts. In rev-vdW-DF2's tests of this slab with Cl, CO and an adatom, a finer k-mesh than the energies' moved an energy of adsorption by up to 0.01 eV (0.6%), a wider cell (where the site was the same) by 0.01 eV (0.6%), and more held layers by 0.13 eV (7.0%), where the percentages are of those energies' mean size.", "method": "Plane-wave PAW DFT in our DFT code. rev-vdW-DF2 made the structures and vibrations, from starts that learned potentials proposed, and r²SCAN+rVV10, optB88-vdW and RPBE are single points on those structures. optB88-vdW is close kin to rev-vdW-DF2, so their agreement shows little, and RPBE has no dispersion, so it binds large fragments too weakly. A star marks what is adsorbed. Each fragment is alone in its cell on a clean face, where a film that grows is crowded and rough. Energies are electronic, with no zero-point energy unless they say so. The slab is Ru80, with its lowest 40 atoms held, in a cell of 1.35 nm² by 25 Å, with a dipole correction. Its k-mesh is 2×2 shifted for structures and 3×3 for energies, which are extrapolated from a Gaussian smearing of 0.2 eV. Each energy had a search for lower electronic states. rev-vdW-DF2's also tested for a magnet, and the other methods have spin only where it found one. Wavenumbers are with the slab held still, so by the reduced mass the stretch of a bond to one of its atoms is too low, by up to about half where that atom is much the lighter. Reactants and products are each at their lowest found, and apart, from runs that aren't among those timed here. Atoms count as bonded within 1.22 times the sum of their covalent radii plus 0.1 Å, and hollows of different stacking aren't told apart.", "search": "The learned potential PET-MAD began 18 scans and 40 guesses with the bonds half made, and refined the lowest, which it also tried at 24 other places. Another learned potential climbed from 32 copies of the lowest tops. DFT tried 1 of the lowest paths, and a lower one may exist. Moves between sites and conformers are taken to be faster than the step. One calculator jumped between all these structures, which is the likely cause of any warning on its trajectory's energy.", "known_errors": ["Against 15 barriers of small molecules on Ru, Rh, Ir and NiAl, derived from measurements (three are those of functionals that match molecular beams, one of them RPBE), the mean absolute error was 0.41 eV (46% of the mean size) in rev-vdW-DF2, 0.50 (55%) in r²SCAN+rVV10, 0.35 (39%) in optB88-vdW and 0.16 (18%) in RPBE. On average rev-vdW-DF2 put the 7 from the gas 0.56 eV (77%) too low, the 5 splittings on the surface 0.29 eV (31%) too low and the 3 recombinations 0.28 eV (22%) too high. In rev-vdW-DF2, 29 differences between them of over 0.2 eV (0.87 on average) were 58% off, and 86% had the right sign. So rev-vdW-DF2 missed our pass mark (0.2 eV and 25%, with differences under 50% off and 85% right in sign). RPBE met it. Trends between faces are barely tested. No measured case had a halogen, a precursor or a large ligand, or was on Mo or a silicide.", "A random 162 steps were searched again on PET-MAD alone, about three times as hard and from another seed. In rev-vdW-DF2 its top was over 0.1 eV lower (about 14% of a typical barrier) in 24, and that much higher in 11. Only 10 of the lower ones were converged saddles that lead to the products, and those were at most 0.5 eV lower.", "As a test of the program alone, VASP made r²SCAN+rVV10 single points on the same structures for 1099 steps of smaller fragments without spin. Its barriers differed from our DFT code's by a mean 0.004 eV (0.6% of their mean size), and by at most 0.03."], "outcome": "The top is a saddle that was converged on DFT's forces, with a negative curvature along its mode. DFT relaxations from its two sides gave the structures before and after it. Those could stop at 0.05 eV/Å, so either may be a shelf and no true minimum.", "top_above_the_reactants_eV": {"rev-vdW-DF2": 1.17, "r²SCAN+rVV10": 1.27, "optB88-vdW": 1.2, "RPBE": 1.15, "range": "0.12 eV, 10% of their mean size (0.10 eV without RPBE)"}, "reaction_energy_eV": {"rev-vdW-DF2": -0.27, "r²SCAN+rVV10": -0.3, "optB88-vdW": -0.21, "RPBE": -0.41, "range": "0.20 eV, 67% of their mean size (0.09 eV without RPBE)", "signs": "agree"}, "rates": {"about": "By transition-state theory, at kT/h over the highest in free energy of the top and the two sides, with no tunnelling, diffusion or count of equivalent paths. Where two fragments meet, a constant is per site, and is to be multiplied by both coverages. The adsorbate's atoms vibrate harmonically on a rigid slab, with imaginary modes and those under 50 cm⁻¹ raised to that, which understates the entropy of what is loosely bound.", "°C": [200, 300, 400], "forward": {"rev-vdW-DF2_zero_point_change_to_the_top_eV": -0.14, "rev-vdW-DF2_prefactor_over_the_top_at_300_°C_per_s": "1.3e+13", "log10_rate_constant_per_s": {"rev-vdW-DF2": [2.0, 4.0, 5.4], "r²SCAN+rVV10": [1.0, 3.2, 4.7], "optB88-vdW": [1.7, 3.7, 5.2], "RPBE": [2.2, 4.2, 5.6], "range": [1.2, 1.0, 0.9], "range_without_RPBE": [1.0, 0.8, 0.7]}}, "backward": {"rev-vdW-DF2_zero_point_change_to_the_top_eV": -0.1, "rev-vdW-DF2_prefactor_over_the_top_at_300_°C_per_s": "2.3e+12", "log10_rate_constant_per_s": {"rev-vdW-DF2": [-1.9, 0.6, 2.3], "r²SCAN+rVV10": [-3.3, -0.6, 1.4], "optB88-vdW": [-1.7, 0.8, 2.5], "RPBE": [-3.3, -0.5, 1.4], "range": [1.6, 1.4, 1.1], "range_without_RPBE": [1.6, 1.4, 1.1]}}}, "in_rev-vdW-DF2": {"apart": {"CH3C(CH)C(CH3)CHO*": "C to 3 Ru; H to 1 Ru; C to 1 Ru (×3); O to 2 Ru", "O*": "O to 2 Ru", "CH3C(C)C(CH3)CHO*": "C to 3 Ru; C to 2 Ru (×2); C to 1 Ru (×2); H to 1 Ru; O to 1 Ru", "OH*": "O to 2 Ru"}, "along_the_path": {"before": {"eV_against_the_top_on_the_structures_mesh": -0.8, "parting_C1–H2_Å": 1.09, "forming_H2–O16_Å": 2.09, "bonded": "C to 2 Ru; C to 1 Ru (×3); O to 1 Ru; O to 2 Ru"}, "top": {"eV_against_the_top_on_the_structures_mesh": 0.0, "parting_C1–H2_Å": 1.35, "forming_H2–O16_Å": 1.28, "bonded": "C to 3 Ru; C to 1 Ru (×3); O to 1 Ru; O to 2 Ru"}, "after": {"eV_against_the_top_on_the_structures_mesh": -0.7, "parting_C1–H2_Å": 2.77, "forming_H2–O16_Å": 0.98, "bonded": "C to 3 Ru; C to 1 Ru (×3); O to 1 Ru; O to 2 Ru"}}, "at_the_top": {"bonds_to_the_slab_Å": {"C1–Ru(s)": [2.04, 2.09, 2.2], "C3–Ru(s)": [2.22], "C8–Ru(s)": [2.19], "C13–Ru(s)": [2.34], "O15–Ru(s)": [1.96], "O16–Ru(s)": [1.97, 2.0]}, "own_bonds_Å": {"C1–H2": 1.35, "C1–C3": 1.46, "C3–C4": 1.51, "C3–C8": 1.51, "C8–C9": 1.52, "C8–C13": 1.43, "C13–O15": 1.34}, "bader_charge_e": -1.62, "bader_charges_e": {"C1": -0.61, "C3": -0.07, "C4": 0.02, "C8": -0.09, "C9": 0.02, "C13": 0.52, "O15": -1.02, "O16": -0.92}, "work_function_eV": {"clean": 4.87, "with_it": 4.7}, "d_band_centre_of_the_bonded_atoms_when_clean_eV": -1.44, "largest_move_of_a_slab_atom_Å": 0.16, "wavenumbers_cm-1": "1433i 107 114 127 172 203 218 233 248 264 289 330 352 374 434 471 483 527 544 617 653 705 805 898 947 966 991 1001 1042 1110 1139 1177 1202 1284 1337 1343 1375 1401 1422 1424 1433 2896 2900 2954 2962 2974 2993 3005", "structure_Å": "C1 0.00 0.00 0.29; H2 1.21 0.19 0.87; C3 -0.64 -0.90 1.25; C4 0.14 -1.80 2.19; H5 0.40 -1.24 3.11; H6 1.07 -2.17 1.73; H7 -0.48 -2.66 2.48; C8 -1.98 -0.45 1.76; C9 -2.01 0.80 2.62; H10 -1.49 1.64 2.13; H11 -1.50 0.60 3.59; H12 -3.04 1.11 2.85; C13 -3.02 -1.41 1.98; H14 -3.91 -1.09 2.54; O15 -2.89 -2.73 1.82; O16 2.41 0.28 1.32; Ru(s) 1.26 0.10 -1.51; Ru(s) -1.12 1.26 -0.85; Ru(s) -0.83 -1.53 -0.87; Ru(s) -3.12 -0.38 -0.12; Ru(s) -2.82 -3.06 -0.12; Ru(s) 2.70 1.77 0.06; Ru(s) 3.02 -1.17 0.08"}}, "run_times": ["a search for a fragment's poses with the learned potential PET-MAD (95 atoms): 908 s on 16 vCPUs (Intel Xeon).", "a search for a step's saddles with the learned potential PET-MAD (96 atoms): 1,882 s on 16 vCPUs (AMD EPYC).", "rev-vdW-DF2 search for a saddle and its ends in our DFT code, with the learned potential PET-MAD choosing the steps (96 atoms): 1,813 s on 16 vCPUs (Intel Xeon).", "rev-vdW-DF2 relaxation of a slab in our DFT code (80 atoms): 45 s on 16 vCPUs (AMD EPYC).", "rev-vdW-DF2 single point on a slab in our DFT code, with a search for lower electronic states, 3 runs (80 to 96 atoms): 31 to 2,130 s each on 16 vCPUs (AMD EPYC, Intel Xeon).", "r²SCAN+rVV10 single point on a slab in our DFT code, with a search for lower electronic states, 2 runs (80 to 96 atoms): 170 to 597 s each on 16 vCPUs (AMD EPYC, Intel Xeon).", "optB88-vdW single point on a slab in our DFT code, with a search for lower electronic states, 2 runs (80 to 96 atoms): 45 to 243 s each on 16 vCPUs (AMD EPYC, Intel Xeon).", "RPBE single point on a slab in our DFT code, with a search for lower electronic states, 2 runs (80 to 96 atoms): 39 to 187 s each on 16 vCPUs (AMD EPYC, Intel Xeon).", "searches for saddles and their ends with a learned potential, and not DFT (96 atoms): 10 s on one shared H100.", "rev-vdW-DF2 force constants of an adsorbate by finite differences in our DFT code, 3 runs (96 atoms): 929 to 2,185 s each on 16 vCPUs (AMD EPYC, Intel Xeon)."]}